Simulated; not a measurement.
{"formula": "NaTaTeO6", "space_group": "P-31c", "property": "electric field gradients and quadrupole couplings", "method": {"name": "r²SCAN", "program": "dft", "known_error": "In our tests on 74 crystals, 83 quadrupole couplings of various elements lay typically 10% from the measured ones, and within 25% four times in five, though small ones can be far off."}, "notes": ["The gradients are for atoms at rest. Vzz is the tensor's principal value of largest size. A coupling is the size of eQVzz/h, for the isotope's tabulated quadrupole moment Q (Stone, IAEA, INDC(NDS)-0833, 2021).", "Spin–orbit coupling is left out, which can move the gradients at and beside Ta and Te. In our tests it moved some heavy elements' by next to nothing, and Bi's in Bi₂Se₃ by over half.", "The remaining notes are on the crystal's structure and ground state.", "In a wide-gap oxide of Ti, V, Nb, Ta, Mo or W, the gap in r²SCAN is typically 0 to 15% below the measured edge of absorption, by our tests."], "structure": {"cell": {"a": 5.265, "c": 10.133}, "sites": [["Na", "2b", 0, 0, 0], ["Ta", "2c", "1/3", "2/3", 0.25], ["Te", "2d", "2/3", "1/3", 0.25], ["O", "12i", 0.0093, 0.3847, 0.6442]], "relaxed_in": "r²SCAN", "starting_structure": "a calculated one from the Alexandria database"}, "values": {"sites": {"Na": {"Vzz_1e21_V_per_m2": 0.007, "asymmetry": 0.0, "Vzz_axis": "along c", "isotope": "23Na", "quadrupole_coupling_size_MHz": 0.017, "highest_NQR_line_MHz": 0.009}, "Ta": {"Vzz_1e21_V_per_m2": 18.0, "asymmetry": 0.0, "isotope": "181Ta", "quadrupole_coupling_size_MHz": 1380, "highest_NQR_line_MHz": 296}, "Te": {"Vzz_1e21_V_per_m2": 1.2, "asymmetry": 0.0}, "O": {"Vzz_1e21_V_per_m2": 9.25, "asymmetry": 0.23, "isotope": "17O", "quadrupole_coupling_size_MHz": 5.73, "highest_NQR_line_MHz": 1.7}}}, "ground_state": {"method": "r²SCAN", "program": "dft", "energy_above_hull_meV_per_atom": 34, "magnetic_order": "none"}, "notes_on_the_results": {"notes": ["The remaining notes are on the crystal's structure and ground state.", "The crystal lies 34 meV per atom above another structure of this formula, one from our own calculations in space group P2_1."]}, "run_times": {"this_property": ["r²SCAN single point with electric field gradients (18 atoms, 196 k-points): 16 s on 4 vCPUs (Intel Xeon)."]}}